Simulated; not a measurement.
{"formula": "Ag2CuPS4", "space_group": "I-4", "property": "Seebeck coefficient against doping and temperature", "of": {"carriers": "electrons"}, "method": {"name": "Boltzmann equation at a constant relaxation time, on HSE06's bands with spin–orbit coupling, as our own script fitted them to its levels and r²SCAN's", "program": "The DFT code and BoltzTraP2 26.3.1"}, "notes": ["BoltzTraP2 interpolated the bands from 320 k-points that symmetry leaves distinct, and misses further points near the edges by about 1 meV.", "Each mass is that of one parabolic band with as many electrons and the same conductivity or Seebeck coefficient.", "The values without an axis are for grains of all orientations side by side.", "While one sign of carrier conducts, the coefficient depends on how the relaxation time changes with energy, and not on its length. The second set of values has scattering in proportion to the density of states, which in doped crystals missed measurements by more, nearly always falling short, and sometimes had the wrong sign.", "Doping only moves the Fermi level in the static crystal's bands, which is crude at 10²¹ per cm³. Phonon drag and polarons are left out, and whether the crystal can be so doped or so heated isn't calculated.", "The remaining notes are on the crystal's structure and ground state.", "r²SCAN puts Cu's and Ag's filled d levels too high, so such a compound's gap is typically 0.6 to 1.1 eV too narrow, and can close."], "caution": "Some of these results are doubtful; see the notes after them.", "structure": {"cell": {"a": 5.645, "c": 10.004}, "sites": [["Ag", "2a", 0, 0, 0], ["Ag", "2c", 0, 0.5, 0.25], ["Cu", "2b", 0, 0, 0.5], ["P", "2d", 0, 0.5, 0.75], ["S", "8g", 0.1927, 0.27, 0.6307]], "relaxed_in": "r²SCAN", "starting_structure": "a calculated one from the Alexandria database"}, "values": {"net_doping_per_cm3": [1e+18, 1e+19, 1e+20, 1e+21], "seebeck_coefficient_microvolt_per_K": {"300 K": [-312, -136, -37, null], "600 K": [-406, -217, -88, null], "900 K": [-482, -291, -150, -110]}, "seebeck_coefficient_with_scattering_by_density_of_states_microvolt_per_K": {"300 K": [-259, -94, -9, null], "600 K": [-348, -161, -20, null], "900 K": [-405, -212, -49, 62]}, "seebeck_coefficient_by_axis_microvolt_per_K": {"a": {"300 K": [-312, -135, -37, null], "600 K": [-406, -217, -91, null], "900 K": [-486, -295, -159, -120]}, "c": {"300 K": [-312, -136, -37, null], "600 K": [-405, -216, -79, null], "900 K": [-472, -280, -128, -72]}}, "conductivity_over_relaxation_time_1e18_per_ohm_m_s": {"300 K": [0.11, 1.1, 8.5, null], "600 K": [0.1, 0.99, 7.7, null], "900 K": [0.086, 0.83, 6.4, 31]}, "conductivity_over_relaxation_time_by_axis_1e18_per_ohm_m_s": {"a": {"300 K": [0.12, 1.1, 8.8, null], "600 K": [0.11, 1.0, 8.1, null], "900 K": [0.09, 0.87, 6.9, 37]}, "c": {"300 K": [0.1, 0.98, 7.8, null], "600 K": [0.094, 0.91, 7.0, null], "900 K": [0.077, 0.75, 5.5, 18]}}, "fermi_level_above_the_conduction_band_bottom_eV": {"300 K": [-0.02, 0.06, 0.28, null], "600 K": [-0.11, 0.02, 0.25, null], "900 K": [-0.23, -0.04, 0.2, 0.48]}, "conductivity_mass_in_electron_masses": {"300 K": [0.25, 0.26, 0.33, null], "600 K": [0.28, 0.29, 0.37, null], "900 K": [0.33, 0.34, 0.44, 0.91]}, "seebeck_mass_in_electron_masses": {"300 K": [0.24, 0.25, 0.27, null], "600 K": [0.25, 0.26, 0.33, null], "900 K": [0.3, 0.31, 0.44, 1.4]}, "highest_power_factor_over_relaxation_time_1e10_W_per_m_K2_s": {"300 K": 6.2, "600 K": 21, "900 K": 38}, "doping_at_that_power_factor_per_cm3": {"300 K": 7e+20, "600 K": 9e+20, "900 K": 1e+21}, "seebeck_coefficient_at_that_power_factor_microvolt_per_K": {"300 K": -47, "600 K": -84, "900 K": -110}, "with_a_coefficient_of_at_least_100_microvolt_per_K": {"highest_power_factor_over_relaxation_time_1e10_W_per_m_K2_s": {"300 K": 2.0, "600 K": 5.6}, "doping_at_that_power_factor_per_cm3": {"300 K": 1e+19, "600 K": 7e+19}, "seebeck_coefficient_at_that_power_factor_microvolt_per_K": {"300 K": -131, "600 K": -100}}, "gap_of_these_bands_eV": 2.32}, "ground_state": {"method": "r²SCAN", "program": "dft", "energy_above_hull_meV_per_atom": 7, "magnetic_order": "none"}, "notes_on_the_results": {"notes": ["The bands are r²SCAN's, corrected by a fit to HSE06's own levels at 49 k-points. Near the edges the fit misses a point that is left out of it by about 6 meV, on average.", "The bands have a gap of 2.32 eV, against a gap of 1.49 eV in r²SCAN with spin–orbit coupling.", "Within 0.3 eV of their bottom, the conduction bands have minima at Γ (one valley).", "A null Seebeck coefficient at one doping is where the Fermi level would lie over 0.5 eV beyond the gap, which wasn't calculated.", "The highest power factor is sought among the dopings of 10¹⁷ to 10²¹ per cm³ that give the coefficient the carriers' own sign, and leave the Fermi level within 0.5 eV of the gap. At 300, 600 and 900 K it is still rising at one of those limits. At 300 and 600 K its coefficient is under 100 μV/K in size, so the carriers' own conduction of heat would leave a poor thermoelectric."], "on_the_method": {"known_error": "In our only tests with gaps over 1 eV in r²SCAN, on three oxides and TiCoSb, whose gaps reach 2.2 eV, it fell short of all 14 measured coefficients, typically by a third."}}, "run_times": {"this_property": ["r²SCAN+SOC single point with band energies, 5 runs (8 atoms, 4×4×4 k-mesh): from 9 s (bands at 17 k-points) to 34 s (bands at 105 k-points) on 16 vCPUs (AMD EPYC), summing to 1.9 min.", "r²SCAN+SOC single point with band energies, 2 runs (8 atoms, 4×4×4 k-mesh): 18 s (bands at 6 k-points) and 18 s (bands at 4 k-points) on 4 vCPUs (AMD EPYC).", "Gaussian-process model of a hybrid's correction to the bands, 3 runs: 2 s each on 4 vCPUs (AMD EPYC), summing to 6 s.", "HSE06+SOC single point with band energies, 2 runs (8 atoms, 3×3×3 k-mesh, light settings): 1.9 min (bands at 19 k-points) and 3.2 min (bands at 24 k-points) on 16 vCPUs (AMD EPYC).", "BoltzTraP2, band interpolation and Boltzmann transport (8 atoms, 12 bands, 320 irreducible k-points): 5 s on 4 vCPUs (AMD EPYC).", "BoltzTraP2, band interpolation and search for valleys (8 atoms, 12 bands, 320 irreducible k-points): 3 s on 4 vCPUs (AMD EPYC).", "Together these used 1.9 vCPU-hours."]}}